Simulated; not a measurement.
{"formula": "Mg2SnO4", "space_group": "Imma", "property": "Mössbauer parameters", "of": {"nucleus": "119Sn"}, "method": {"name": "r²SCAN", "program": "dft", "known_error": "In our tests its isomer shifts missed 27 measured ones by 0.12 mm/s on average, and its splittings were typically a quarter off, and too large for tin(II)."}, "notes": ["The parameters are for atoms at rest. Velocities are for the γ ray of 23.87 keV. The splitting has the sign of eQVzz, for the excited level's tabulated quadrupole moment Q of −132 mb (Stone, IAEA, INDC(NDS)-0833, 2021).", "The isomer shift is against CaSnO₃ or SnO₂, from the density at the nucleus by a straight line that is fitted to the measured shifts of 27 sites. How well it ranks similar crystals hasn't been tested.", "Spin–orbit coupling is left out, which can move the gradients at and beside Sn. In our tests it moved some heavy elements' by next to nothing, and Bi's in Bi₂Se₃ by over half.", "The remaining notes are on the crystal's structure and ground state.", "The gap in r²SCAN is typically 20 to 30% too narrow, by our tests."], "caution": "The crystal's structure or ground state is in some doubt; see the notes after the results.", "values": {"sites": {"Sn": {"isomer_shift_mm_per_s": 0.21, "quadrupole_splitting_mm_per_s": 0.97, "Vzz_1e21_V_per_m2": -11.3, "asymmetry": 0.49, "Vzz_axis": "towards a neighbouring O"}}}, "structure": {"cell": {"a": 6.046, "b": 6.216, "c": 8.596}, "sites": [["Mg", "4c", 0.25, 0.25, 0.25], ["Mg", "4e", 0, 0.25, 0.6371], ["Sn", "4a", 0, 0, 0], ["O", "8h", 0, 0.0181, 0.2357], ["O", "8i", 0.2334, 0.25, 0.0037]], "relaxed_in": "r²SCAN", "starting_structure": "a calculated one from the Materials Project"}, "ground_state": {"method": "r²SCAN", "program": "dft", "energy_above_hull_meV_per_atom": 10, "magnetic_order": "none"}, "notes_on_the_results": {"notes": ["By Löwdin's projections, Sn's valence shell holds 0.85 s and 1.57 p electrons, of which the p orbital along the axis of Vzz holds 0.54 electrons, and the two across it 0.51 each on average. These counts move charge from anions to cations, so they compare only between sites with like neighbours, and to about 0.03 electron. In our tests an imbalance of under 0.2 electron followed the gradient poorly. In a few test crystals an s electron was worth about +3.6 mm/s of shift, and a p electron −0.4.", "The remaining notes are on the crystal's structure and ground state.", "The crystal lies 10 meV per atom above another structure of this formula, one from Alexandria in space group P4_122."]}, "run_times": {"this_property": ["r²SCAN single point with electric field gradients (14 atoms, 6×6×6 k-mesh): 9 s on 4 vCPUs (AMD EPYC).", "r²SCAN single point (14 atoms, 6×6×6 k-mesh): 13 s on 4 vCPUs (AMD EPYC).", "Together these used 88 vCPU-seconds."]}}